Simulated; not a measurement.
{"formula": "Fr2HgF5", "space_group": "P4/mmm", "property": "refractive index and optical absorption", "method": {"name": "r²SCAN by independent particles, moved to HSE06's gap, without excitons, local fields, phonons or spin–orbit coupling", "program": "dft", "known_error": "We have no test on magnets, and in our tests on 54 other crystals with direct gaps over 1.2 eV, it missed the refractive index measured below the gap by 3% on average."}, "notes": ["The onsets share the error of HSE06's gap. We have no test on such magnets, and in our tests on 44 magnetic insulators of 3d metals HSE06 missed the measured gap by 0.7 eV on average.", "The remaining notes are on the crystal's structure and ground state.", "Nearly all the compounds of Fr from which the hull is built are copies of like elements' compounds, so a missing competing phase is likelier than usual.", "r²SCAN can choose the wrong magnetic order, or give one to a crystal that really has none."], "caution": "Some of these results are doubtful; see the notes after them.", "values": {"refractive_index_at_long_wavelengths": 1.63, "electronic_permittivity": 2.65, "refractive_index_at_589_nm": 1.73, "refractive_index_at_589_nm_by_polarisation": {"across c": 1.82, "along c": 1.53}, "birefringence_at_long_wavelengths": 0.163, "birefringence_at_589_nm": 0.291, "abbe_number": null, "onset_of_direct_absorption_at_1_per_μm_eV": 2.22, "onset_above_band_gap_eV": 0.58, "onset_of_direct_absorption_at_10_per_μm_eV": 2.25, "direct_absorption_at_589_nm_per_μm": 0, "efficiency_of_an_ideal_solar_cell_0.5_μm_thick_by_direct_absorption_percent": 3.8}, "structure": {"cell": {"a": 6.494, "c": 4.689}, "sites": [["Fr", "2e", 0, 0.5, 0.5], ["Hg", "1a", 0, 0, 0], ["F", "1b", 0, 0, 0.5], ["F", "4j", 0.2278, 0.2278, 0]], "relaxed_in": "r²SCAN", "starting_structure": "a guess, made by putting other elements into another crystal's structure, with its cell estimated from like compounds, by learned potentials and a fit to DFT's volumes"}, "ground_state": {"method": "r²SCAN", "program": "dft", "energy_above_hull_meV_per_atom": 0, "magnetic_order": "antiferromagnetic"}, "notes_on_the_results": {"notes": ["Every transition is moved up by 1.17 eV, which makes the least direct gap 1.64 eV, as in HSE06. That is also its band gap.", "The transition across r²SCAN's least direct gap is forbidden or nearly so: its Kane energy 2|p|²/m is under 0.01 eV. The first transition at that point whose mean Kane energy is 1 eV or more lies 2.94 eV higher.", "Direct absorption that is under 1 per μm, but can still matter in a thick piece, begins at the least direct gap of 1.64 eV.", "Some polarisation reaches 1 per μm at 2.21 eV, and each has done so by 6.16 eV. But they don't all reach it at once until 6.55 eV. By axis, it is first reached at 2.21 eV across c and 6.16 eV along c.", "Up to 9 eV, the mean ε₂, smoothed by 0.1 eV, has peaks of 0.45 at 2.3 eV, 1.4 at 3.9 eV, 6.8 at 4.7 eV and 0.79 at 7.0 eV.", "The mean index doesn't rise from 656 nm to 486, where it is 1.68 and 1.65, so it has no Abbe number.", "Sunlight (AM1.5G) offers 24.4 mA/cm² above the band gap of 1.64 eV, of which a film 500 nm thick on a mirror, with no reflection at its front, absorbs 3.2. With only the radiative loss of a perfect absorber with that gap, a film's efficiency would be 3.8%. That is as uncertain as the absorption near the edge.", "The shift exceeds the gap that it corrects, so the strength of the absorption near the edge is uncertain. Where that absorption is strong, the index is uncertain too, even at long wavelengths. In a magnet one shift for all transitions is crude, and those within an ion's own shell, which colour many such crystals, are missing. If p, d or f levels of Hg form a band edge, spin–orbit coupling mixes them, which can brighten a weak or forbidden transition, though not one that parity forbids, and can shrink the spread between polarisations.", "The remaining notes are on the crystal's structure and ground state.", "In r²SCAN, a gap as narrow as this crystal's is often half the real one, or less."]}, "run_times": {"this_property": ["HSE06 single point with band energies (16 atoms, 16 k-points, bands at 2 k-points, spin-polarised): 19 s on 32 vCPUs (Intel Xeon).", "r²SCAN single point with independent-particle optics, 2 runs (16 atoms, 96 k-points, spin-polarised): 28 s (1 k-point for the optics, 21 empty bands) and 18 min (73 empty bands, k·p interpolation between the k-points) on 4 vCPUs.", "Together these used 85 vCPU-minutes."]}}